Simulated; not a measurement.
{"formula": "AgRhIO6", "space_group": "P-31c", "property": "magnetic ground state among collinear orders", "method": {"name": "r²SCAN", "program": "dft", "known_error": "On oxides and halides that come out as metals without a U in our tests, it told rightly whether a magnet has a net moment or is an antiferromagnet in 25 of 44, and gave moments to 32 of 38 that have no magnetic order. Its competing phases and elements may have used any of our builds. Put on one zero, their energies agreed within 0.13 meV per atom in nine of ten, but about one magnetic run in fifty ended in another state."}, "notes": ["The moments are spins alone, and a site's is that within a sphere whose radius is about 0.4 of its atom's shortest bond. That holds only a third to three quarters of a 4d or 5d ion's spin.", "The values with spin–orbit coupling rest on a further run, with no atom moved and the spins started along c. All the others leave it out.", "Without a U, r²SCAN can turn an insulating oxide or halide with moments into a metal.", "The magnetic orders were compared without spin–orbit coupling, which is strong on Rh, and can change which is lowest.", "r²SCAN can give a metal moments that are too large, or that the real one lacks, and can choose the wrong order."], "caution": "Some of these results are doubtful; see the notes after them.", "structure": {"cell": {"a": 5.173, "c": 9.817}, "sites": [["Ag", "2b", 0, 0, 0], ["Rh", "2c", "1/3", "2/3", 0.25], ["I", "2d", "2/3", "1/3", 0.25], ["O", "12i", 0.0106, 0.3756, 0.6406]], "relaxed_in": "r²SCAN", "starting_structure": "a calculated one from the Alexandria database"}, "values": {"magnetic_order": "ferromagnetic", "kind_of_order_is_decided_in_this_method": false, "net_moment_μB_per_formula_unit": 1.0, "magnetisation_T": 0.1, "site_moments_μB": {"Ag": 0.21, "Rh": 0.32, "O": 0.06}, "spin_polarisation_at_fermi_level_percent": -66, "whole_band_gap_of_the_insulating_spin_eV": 1.55, "with_spin_orbit": {"sizes_of_spin_moments_μB": {"Ag": 0.21, "Rh": 0.32}, "net_spin_moment_μB_per_formula_unit": 0.98}, "without_it_on_the_same_k_points": {"sizes_of_spin_moments_μB": {"Ag": 0.21, "Rh": 0.32}, "net_spin_moment_μB_per_formula_unit": 1.0}, "list_of_orders": [{"order": "parallel spins", "energy_meV_per_magnetic_atom": 0}, {"order": "spins opposed in all of the Rh–Rh pairs at 5.75 Å (no moment on Ag)", "energy_meV_per_magnetic_atom": 2.8}, {"order": "no moments", "energy_meV_per_magnetic_atom": 10.4}]}, "ground_state": {"method": "r²SCAN", "program": "dft", "energy_above_hull_meV_per_atom": 49}, "notes_on_the_results": {"notes": ["By their coarse meshes of k-points, the list's energies can be several meV off.", "The polarisation is averaged over about 0.1 eV, and is negative since it favours the minority spin.", "The magnetic order is undecided, since the lowest states are too close to rank with confidence. One of them has opposed spins and no net moment, and the values are for another.", "This is the lowest state found from nine collinear starts. The list's distances and energies, per Ag or Rh atom, are from rougher runs with fewer k-points, on the structure relaxed from parallel spins. With the full k-points, and relaxed only where that promised a gain, the best other state lies 2.5 meV per Ag or Rh atom higher.", "The Ag and Rh ions lie on a symmetry axis and, by a rough count from the net moment, may have their d level partly filled, and no run started from a Jahn–Teller distortion that alternates from ion to ion. So r²SCAN could have missed a gap that needs such a distortion, or an order of the orbitals or charges.", "It is a half-metal, with its gap in the majority spin. The polarisation's average reaches an edge of that gap, so the polarisation isn't a half-metal's 100% in the other spin, and the crystal may only be near one."]}}